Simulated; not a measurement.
{"formula": "FePd", "space_group": "P4/nmm", "property": "Bader charges", "method": {"name": "r²SCAN, with Bader's analysis of the density", "program": "our DFT code", "known_error": "In our tests on over 100 crystals, our DFT code's and VASP's mean charges of an element differed by 0.01 e in the median, and by about 0.3 e at most, in perchlorates, where our DFT code's match a calculation with all the electrons."}, "notes": ["A Bader charge is not an oxidation state: in a salt it's usually smaller, and in an alloy it also counts how the atoms share the space.", "Our own script averages the atoms' charges, and gives any maximum of the density on a bond between two like atoms of a non-metal or metalloid to those atoms.", "Electrons between the atoms, as in an electride, count as an atom's unless the density has a maximum there.", "The remaining notes are on the crystal's structure and ground state.", "r²SCAN puts the magnetic metals Cr, Fe and Co too low in energy beside many of their compounds, so one that has been made can seem unstable, most of all where that element is among its competing phases.", "r²SCAN can give a metal moments that are too large, or that the real one lacks, and can choose the wrong order."], "caution": "The crystal's structure or ground state is in some doubt; see the notes after the results.", "structure": {"origin_choice": 2, "cell": {"a": 2.861, "c": 6.707}, "sites": [["Fe", "2c", 0.25, 0.25, 0.1132], ["Pd", "2c", 0.25, 0.25, 0.6493]], "relaxed_in": "r²SCAN", "starting_structure": "a calculated one from the Alexandria database"}, "values": {"mean_charges_e": {"Fe": 0.38, "Pd": -0.38}, "mean_basin_volumes_Å3": {"Fe": 11.3, "Pd": 16.1}}, "ground_state": {"method": "r²SCAN", "program": "our DFT code", "energy_above_hull_meV_per_atom": 8, "magnetic_order": "ferromagnetic"}, "notes_on_the_results": {"notes": ["The remaining notes are on the crystal's structure and ground state.", "The crystal's relaxation moved far from the starting structure.", "The crystal's relaxation began in space group Pmmn with 4 atoms in the primitive cell, and ended within 0.03 Å of the higher symmetry of space group P4/nmm."]}, "run_times": {"this_property": ["Our DFT code, r²SCAN single point with Bader charges (4 atoms, 3,888 k-points, spin-polarised): 1.8 min on 4 vCPUs (AMD EPYC)."]}}